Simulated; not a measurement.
{"formula": "PdAuF5", "space_group": "C2/c", "property": "band gap", "method": {"name": "HSE06, without phonons or spin–orbit coupling", "program": "dft", "known_error": "In our one test on a magnet of a 4d or 5d metal HSE06's gap was about 2 eV wider than the measured one, and in 44 magnetic insulators of 3d metals it missed by 0.7 eV on average."}, "notes": ["Whether the gap is direct is judged in the zone of the magnetic cell, which is twice as large as the crystal's primitive cell and folds its bands.", "HSE06 with spin–orbit coupling isn't set up here for magnets.", "Spin–orbit coupling, which is left out, may change this gap.", "The remaining notes are on the crystal's structure and ground state.", "The ground state's band edges weren't searched for again with spin–orbit coupling, so its gap with that may be too wide. The ground state's two gaps alone don't show whether spin–orbit coupling has inverted the bands.", "r²SCAN can choose the wrong magnetic order, or give one to a crystal that really has none."], "structure": {"cell": {"a": 6.106, "b": 9.678, "c": 7.62, "beta": 102.6}, "sites": [["Pd", "4a", 0, 0, 0], ["Au", "4e", 0, 0.3608, 0.25], ["F", "4e", 0, 0.925, 0.25], ["F", "8f", 0.0597, 0.1972, 0.4288], ["F", "8f", 0.1737, 0.4792, 0.9238]], "relaxed_in": "r²SCAN", "starting_structure": "a calculated one from the Alexandria database"}, "values": {"band_gap_eV": 1.68, "gap_type": "indirect", "least_direct_gap_eV": 1.72, "band_gap_with_spin_orbit_eV": null, "sizes_of_the_largest_moments_within_atomic_spheres_μB": {"Pd": 0.6, "Au": 0.52}}, "ground_state": {"method": "r²SCAN", "program": "dft", "energy_above_hull_meV_per_atom": 109, "band_gap_eV": 0.31, "band_gap_with_spin_orbit_eV": 0.2, "magnetic_order": "antiferromagnetic"}, "run_times": {"this_property": ["HSE06 single point with band energies (28 atoms, 20 k-points, bands at 9 k-points, spin-polarised): 84 s on 16 vCPUs (AMD EPYC)."]}}